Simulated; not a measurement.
{"formula": "CH4ON2", "space_group": "P-42_1m", "property": "relaxed structure and formation energy", "method": {"name": "r²SCAN+rVV10", "program": "dft", "known_error": "On molecular and organic crystals with hydrogen in our tests, none with a Hubbard U, it put 14 formation energies 0.1 eV per atom below their measured enthalpies, and made volumes 5% too small, on average. Its competing phases and elements may have used any of our builds. Put on one zero, their energies agreed within 0.13 meV per atom in nine of ten, but about one magnetic run in fifty ended in another state."}, "notes": ["A learned potential took the relaxation's first steps, and DFT finished it. No distortion of lower symmetry was looked for, except any that an order of spins or orbitals brings, so the crystal may be unstable against one.", "The hull is built from a list of measured and predicted phases of these elements, in the same method. Most of those were relaxed by a learned potential and then loosely by DFT, which in a few left the potential's cell as it was.", "The formation energy leaves out zero-point energy, which matters with so much hydrogen, and in our tests those of compounds rich in N–H bonds lay 0.06 to 0.19 eV per atom below their measured enthalpies.", "The cohesive energy is relative to free atoms, and not to free molecules.", "A label such as H1 counts that element's sites, in the structure's order.", "The formation energy is relative to graphite, H₂ molecules, O₂ molecules and N₂ molecules.", "In a crystal of molecules, the gap in r²SCAN+rVV10 was typically 35 to 45% narrower than by G₀W₀ in our tests."], "values": {"formation_energy_eV_per_atom": -0.572, "energy_above_hull_meV_per_atom": 2, "cohesive_energy_eV_per_atom": 4.26, "band_gap_eV": 5.5, "gap_is_direct": true, "least_direct_gap_eV": 5.5, "density_g_per_cm3": 1.43, "volume_Å3_per_atom": 8.69, "magnetic_order": "none", "dimensions_of_bonding": 0, "is_polar": false, "nearest_neighbours_Å": {"H–N": 1.01, "C–O": 1.26}, "neighbours": {"C": "1 O at 1.26 Å and 2 N at 1.34 Å", "H1": "1 N at 1.01 Å, facing 1 O at 2.03 Å (N–H···O 147°)", "H2": "1 N at 1.01 Å, facing 1 O at 1.93 Å (N–H···O 169°)", "O": "1 C at 1.26 Å", "N": "2 H at 1.01 Å (120° apart) and 1 C at 1.34 Å"}, "lowest_mixture_of_other_formulas": [{"formula": "NH4CH2O2N", "space_group": "Ibam", "share_of_atoms": 0.688, "formation_energy_eV_per_atom": -0.731, "structure_is_from": "the Materials Project"}, {"formula": "C3H6N6", "space_group": "P2_1/c", "share_of_atoms": 0.312, "formation_energy_eV_per_atom": -0.23}], "energy_above_that_mixture_meV_per_atom": 2}, "measured": ["Measured at 123 K: a = 5.578 Å and c = 4.686 Å (Ruth et al., IUCrJ, 2022; COD 1566508). The relaxed volume is 4.7% smaller. In the measured cell, the relaxed fractional coordinates put every atom within 0.06 Å of its measured place.", "The measured lattice energy is 99.2 ± 7 kJ/mol (assessed by Shi et al., arXiv:2603.02180, 2026).", "Measured: formation enthalpy -333.4 kJ/mol (298.15 K, oxygen-bomb combustion calorimetry).", "Measured: optical gap 6.18 eV (optical data).", "Measured: volume 9.11 Å³/atom (293 K, diffraction).", "Measured: volume 9.23 Å³/atom (81 K, diffraction)."], "structure": {"cell": {"a": 5.465, "c": 4.654}, "sites": [["C", "2c", 0, 0.5, 0.1782], ["H", "4e", 0.1471, 0.6471, 0.5449], ["H", "4e", 0.2629, 0.7629, 0.2211], ["O", "2c", 0, 0.5, 0.9065], ["N", "4e", 0.1485, 0.6485, 0.3275]], "relaxed_in": "r²SCAN+rVV10", "before_relaxation": {"source": "a measured one from the Crystallography Open Database", "space_group": "P-42_1m", "cell": {"a": 5.578, "c": 4.686}, "sites": [["C", "2c", 0, 0.5, 0.1717], ["H", "4e", 0.1435, 0.6435, 0.5349], ["H", "4e", 0.2561, 0.7561, 0.2159], ["O", "2c", 0, 0.5, 0.9039], ["N", "4e", 0.1447, 0.6447, 0.3211]]}}, "notes_on_the_results": {"notes": ["The strongest bonds, judged by their lengths, form separate CH₄ON₂ groups, and the shortest contact between those is H–O at 1.93 Å. Between atoms other than H it is O–N at 2.93 Å.", "Learned potentials relaxed some other structures of this formula and put them higher, and DFT didn't calculate them, so one may still be lower. Of those with another symmetry than this one, the nearest is in space group P4/nmm, and is estimated to lie about 50 meV per atom higher.", "The relaxed crystal is itself among the listed phases, one from the Materials Project, and the Materials Project or the COD lists a sample in its space group.", "No moments survive from a start with parallel spins.", "The band gap is direct, at Γ."]}, "run_times": {"relaxation_and_ground_state": ["The learned potential PET-MAD, first guess at the structure, which DFT may not use (16 atoms): 16 s on 4 vCPUs (Intel Xeon).", "r²SCAN+rVV10 single point (16 atoms, 72 k-points, spin-polarised): 6 s on 4 vCPUs (AMD EPYC 9R45).", "r²SCAN+rVV10 relaxation, 2 runs (16 atoms): 8 s (256 k-points, 2 steps) and 22 s (72 k-points, 10 steps) on 4 vCPUs.", "r²SCAN+rVV10 single point with band energies, 2 runs (16 atoms, 72 k-points): 4 s (bands at 3 k-points) and 7 s (bands at 61 k-points) on 4 vCPUs (Intel Xeon 6975P-C).", "Together these used 4.2 vCPU-minutes."]}}